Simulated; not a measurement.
{"formula": "Ba4OSe3", "space_group": "Pmm2", "property": "electric field gradients and quadrupole couplings", "method": {"name": "r²SCAN+rVV10", "program": "dft", "known_error": "In our tests on 74 crystals, 83 quadrupole couplings of various elements lay typically 10% from the measured ones, and within 25% four times in five, though small ones can be far off."}, "notes": ["The gradients are for atoms at rest. Vzz is the tensor's principal value of largest size. A coupling is the size of eQVzz/h, for the isotope's tabulated quadrupole moment Q (Stone, IAEA, INDC(NDS)-0833, 2021). A site's number counts its element's sites in the structure's order.", "The remaining notes are on the crystal's structure and ground state.", "The gap in r²SCAN+rVV10 is typically 20 to 30% too narrow, by our tests."], "values": {"sites": {"Ba1": {"Vzz_1e21_V_per_m2": 5.47, "asymmetry": 0.14, "isotope": "137Ba", "quadrupole_coupling_size_MHz": 31.2, "highest_NQR_line_MHz": 15.7}, "Ba2": {"Vzz_1e21_V_per_m2": -1.79, "asymmetry": 0.57, "isotope": "137Ba", "quadrupole_coupling_size_MHz": 10.2, "highest_NQR_line_MHz": 5.37}, "Ba3": {"Vzz_1e21_V_per_m2": 3.12, "asymmetry": 0.64, "isotope": "137Ba", "quadrupole_coupling_size_MHz": 17.8, "highest_NQR_line_MHz": 9.49}, "O": {"Vzz_1e21_V_per_m2": -1.98, "asymmetry": 0.45, "Vzz_axis": "along c (towards a neighbouring Ba)", "isotope": "17O", "quadrupole_coupling_size_MHz": 1.23, "highest_NQR_line_MHz": 0.355}, "Se1": {"Vzz_1e21_V_per_m2": 3.34, "asymmetry": 0.33}, "Se2": {"Vzz_1e21_V_per_m2": 3.18, "asymmetry": 0.2}}}, "structure": {"cell": {"a": 4.442, "b": 9.029, "c": 6.563}, "sites": [["Ba", "1a", 0, 0, 0], ["Ba", "1b", 0, 0.5, 0.0693], ["Ba", "2h", 0.5, 0.2184, 0.5637], ["O", "1a", 0, 0, 0.6225], ["Se", "1b", 0, 0.5, 0.5705], ["Se", "2h", 0.5, 0.2449, 0.0714]], "relaxed_in": "r²SCAN+rVV10", "starting_structure": "a calculated one from the Open Quantum Materials Database"}, "ground_state": {"method": "r²SCAN+rVV10", "program": "dft", "energy_above_hull_meV_per_atom": 119, "magnetic_order": "none"}, "notes_on_the_results": {"notes": ["By Löwdin's projections, O's p orbital along the axis of Vzz holds 1.68 electrons, and the two across it 1.65 each on average. These counts move charge from anions to cations, so they compare only between sites with like neighbours, and to about 0.03 electron. In our tests an imbalance of under 0.2 electron followed the gradient poorly.", "The remaining notes are on the crystal's structure and ground state.", "The crystal's relaxation began in space group Pm with 8 atoms in the primitive cell, and ended within 0.03 Å of the higher symmetry of space group Pmm2."]}, "run_times": {"this_property": ["r²SCAN+rVV10 single point with electric field gradients (8 atoms, 144 k-points): 36 s on 4 vCPUs (AMD EPYC).", "r²SCAN+rVV10 single point (8 atoms, 144 k-points): 36 s on 4 vCPUs (AMD EPYC).", "Together these used 4.8 vCPU-minutes."]}}